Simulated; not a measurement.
{"formula": "CeNiGe", "space_group": "P6_3/mmc", "property": "relaxed structure and formation energy", "method": {"name": "r²SCAN", "program": "dft", "known_error": "On alloys and other crystals with few anions or none in our tests, it missed measured formation enthalpies by 0.05 eV per atom and volumes by 1.5% on average."}, "notes": ["The hull is built from a list of measured and predicted phases of these elements, in the same method. Most of those were relaxed by a learned potential and then loosely by DFT, which in a few left the potential's cell as it was.", "In our tests the cohesive energies of 22 transition metals missed by 0.4 eV per atom on average, and a compound carries its elements' errors in proportion.", "The formation energy is relative to fcc Ce, ferromagnetic fcc Ni and diamond Ge.", "r²SCAN leaves the 4f electron of trivalent Ce at the Fermi level, which can make an insulator a metal. A partly filled 4f shell has several states in r²SCAN, and a calculation can end in one that is up to 0.1 eV per atom above the lowest.", "Its gap is called direct or indirect in the zone of the magnetic cell, which is twice as large as the crystal's primitive cell and folds its bands.", "In our tests on intermetallic compounds and pnictides of trivalent Ce, HSE06 closed so narrow a gap in about half, and widened it in most others. So the gap in r²SCAN can be too wide as well as too narrow, and the crystal may be a metal.", "r²SCAN can choose the wrong magnetic order, or give one to a crystal that really has none.", "The moment on Ce is the spin alone, without the orbital moment, which opposes the spin and is usually larger."], "caution": "Some of these results are doubtful; see the notes after them.", "values": {"formation_energy_eV_per_atom": -0.749, "energy_above_hull_meV_per_atom": 0, "cohesive_energy_eV_per_atom": 4.92, "band_gap_eV": 0.08, "gap_is_direct": false, "least_direct_gap_eV": 0.1, "density_g_per_cm3": 7.84, "volume_Å3_per_atom": 19.16, "magnetic_order": "antiferromagnetic", "kind_of_order_is_decided_in_this_method": false, "net_moment_μB_per_formula_unit": 0.0, "dimensions_of_bonding": 3, "is_polar": false, "nearest_neighbours_Å": {"Ni–Ge": 2.41, "Ce–Ni": 3.07}, "neighbours": {"Ce": "6 Ni at 3.07 Å, 6 Ge at 3.07 Å and 2 Ce at 3.82 Å", "Ni": "3 Ge at 2.41 Å and 6 Ce at 3.07 Å", "Ge": "3 Ni at 2.41 Å and 6 Ce at 3.07 Å"}, "lowest_mixture_of_other_formulas": [{"formula": "Ce3Ni4Ge4", "space_group": "Immm", "share_of_atoms": 0.657, "formation_energy_eV_per_atom": -0.727, "structure_is_by_analogy": true}, {"formula": "Ce3NiGe2", "space_group": "Pnma", "share_of_atoms": 0.284, "formation_energy_eV_per_atom": -0.76, "structure_is_from": "the Materials Project"}, {"formula": "Ce5Ni19", "space_group": "R-3m", "share_of_atoms": 0.06, "formation_energy_eV_per_atom": -0.317, "structure_is_by_analogy": true}], "energy_above_that_mixture_meV_per_atom": -37}, "measured": ["Measured on CeNiGe (Pnma): volume 18.83 Å³/atom (diffraction)."], "structure": {"cell": {"a": 4.168, "c": 7.641}, "sites": [["Ce", "2a", 0, 0, 0], ["Ni", "2c", "1/3", "2/3", 0.25], ["Ge", "2d", "1/3", "2/3", 0.75]], "relaxed_in": "r²SCAN", "before_relaxation": {"source": "a calculated one from the Materials Project", "space_group": "P6_3/mmc", "cell": {"a": 4.171, "c": 7.619}, "sites": [["Ce", "2a", 0, 0, 0], ["Ni", "2c", "1/3", "2/3", 0.25], ["Ge", "2d", "1/3", "2/3", 0.75]]}}, "notes_on_the_results": {"notes": ["A learned potential took the relaxation's first steps, and DFT finished it. Its relaxation looked for no distortion of lower symmetry, except any that an order of spins or orbitals brings. A separate calculation of its harmonic phonons, in the same method, gave an imaginary mode. That may mean that the crystal would distort at 0 K, but in a metal or a magnet it can also be only an error of that calculation. These values are for the structure as given.", "Another structure of this formula, one built by analogy with a form of CeNiSi, in space group I4_1md, lies 13 meV per atom above the crystal.", "Not all of this formula's structures in our list were calculated, and another may lie nearer to the crystal in energy than the one that is 13 meV per atom higher.", "The relaxed crystal is itself among the listed phases, one from the Materials Project, and the Materials Project or the COD lists a sample in its space group.", "The magnetic order is undecided, since the lowest states are too close to rank with confidence. Only some starts reach its moments, and DFT often gives such a metal moments that the real one lacks, so this one's may not be real."]}, "run_times": {"relaxation_and_ground_state": ["r²SCAN single point, 13 runs: from 15 s (6 atoms, 405 k-points, light settings) to 81 s (6 atoms, 405 k-points, spin-polarised, light settings) on 4 vCPUs (AMD EPYC), summing to 7.8 min.", "r²SCAN single point, 5 runs (spin-polarised): from 35 s (12 atoms, 250 k-points, light settings) to 2.1 min (24 atoms, 180 k-points, light settings) on 16 vCPUs (AMD EPYC), summing to 5.8 min.", "r²SCAN relaxation, 2 runs (6 atoms, 405 k-points): 24 s (2 steps) and 37 s (5 steps) on 4 vCPUs (AMD EPYC).", "r²SCAN single point with band energies, 3 runs (12 atoms, 504 k-points, spin-polarised): from 83 s (bands at 29 k-points) to 2.1 min (bands at 199 k-points) on 16 vCPUs (AMD EPYC), summing to 5.0 min.", "Together these used 3.5 vCPU-hours."]}}